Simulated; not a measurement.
{"formula": "NaBi2IrO6", "space_group": "P2_1/c", "property": "refractive index and optical absorption", "method": {"name": "r²SCAN by independent particles, moved to HSE06's gap, without excitons, local fields, phonons or spin–orbit coupling", "program": "dft", "known_error": "We have no test on magnets, and in our tests on 54 other crystals with direct gaps over 1.2 eV, it missed the refractive index measured below the gap by 3% on average."}, "notes": ["Spin–orbit coupling, which is left out, may change the gap and this spectrum.", "The onsets share the error of HSE06's gap. In our one test on a magnet of a 4d or 5d metal HSE06's gap was about 2 eV wider than the measured one, and in 44 magnetic insulators of 3d metals it missed by 0.7 eV on average.", "Coordinates of k are in the reciprocal axes of the conventional cell.", "The remaining notes are on the crystal's structure and ground state.", "With spin–orbit coupling a gap in r²SCAN is usually too narrow, so it needn't be nearer the real one than the gap without.", "The magnetic orders were compared without spin–orbit coupling, which is strong on Ir, and can change which is lowest.", "r²SCAN can choose the wrong magnetic order, or give one to a crystal that really has none."], "caution": "Some of these results are doubtful; see the notes after them.", "values": {"refractive_index_at_long_wavelengths": 2.89, "electronic_permittivity": 8.38, "refractive_index_at_589_nm": 2.16, "refractive_index_at_589_nm_by_polarisation": {"at 61° from a": 2.17, "along b": 2.11, "at 26° from c": 2.52}, "birefringence_at_long_wavelengths": 0.572, "birefringence_at_589_nm": 0.409, "abbe_number": null, "onset_of_direct_absorption_at_1_per_μm_eV": 1.54, "onset_above_band_gap_eV": 0.12, "onset_of_direct_absorption_at_10_per_μm_eV": 1.59, "direct_absorption_at_589_nm_per_μm": 32, "efficiency_of_an_ideal_solar_cell_0.5_μm_thick_by_direct_absorption_percent": 28.3}, "structure": {"cell": {"a": 5.5, "b": 6.154, "c": 9.792, "beta": 124.6}, "sites": [["Na", "2a", 0, 0, 0], ["Bi", "4e", 0.2214, 0.0676, 0.7227], ["Ir", "2d", 0.5, 0, 0.5], ["O", "4e", 0.1618, 0.1564, 0.4817], ["O", "4e", 0.2461, 0.7523, 0.416], ["O", "4e", 0.3933, 0.0758, 0.2734]], "relaxed_in": "r²SCAN", "starting_structure": "a calculated one from the Open Quantum Materials Database"}, "ground_state": {"method": "r²SCAN", "program": "dft", "energy_above_hull_meV_per_atom": 0, "magnetic_order": "antiferromagnetic"}, "notes_on_the_results": {"notes": ["Every transition is moved up by 0.92 eV, which makes the least direct gap 1.54 eV, as in HSE06. The band gap in HSE06 is 1.42 eV, and without phonons nothing is absorbed between the two.", "The transition across r²SCAN's least direct gap, at a point near k = (0.29, 0.15, −0.17), is weak: its Kane energy 2|p|²/m is 0.10 eV, as a mean over polarisations. No transition at that point up to 3.0 eV higher has a mean Kane energy of 1 eV. But absorption is strong just above that gap, so the transition across the least direct gap doesn't describe the edge.", "The polarisations' onsets lie close together: their spread, from where one reaches 1 per μm to where all do, is 0.01 eV.", "Up to 9 eV, the mean ε₂, smoothed by 0.1 eV, has peaks of 14 at 1.8 eV, 3.0 at 3.2 eV, 3.5 at 3.9 eV and 7.6 at 7.5 eV.", "Light of 589 nm lies above the direct gap, so the index there is the real part of a complex one, which we haven't tested and which can change fast with the wavelength. The mean index doesn't rise from 656 nm to 486, where it is 2.35 and 1.72, so it has no Abbe number.", "Sunlight (AM1.5G) offers 32.1 mA/cm² above the band gap of 1.42 eV, of which a film 500 nm thick on a mirror, with no reflection at its front, absorbs 27.5 by direct transitions. With only the radiative loss of a perfect absorber with that gap, a film's efficiency would be 28.3%. That is as uncertain as the absorption near the edge.", "The shift exceeds the gap that it corrects, so the strength of the absorption near the edge is uncertain. Where that absorption is strong, the index is uncertain too, even at long wavelengths. In a magnet one shift for all transitions is crude, and those within an ion's own shell, which colour many such crystals, are missing. With Bi, spin–orbit coupling could lower the edge by anything from almost nothing to about 1.2 eV, and no value from this spectrum is corrected for that. If p, d or f levels of Bi and Ir form a band edge, spin–orbit coupling mixes them, which can brighten a weak or forbidden transition, though not one that parity forbids.", "HSE06 can hold up moments and open a false gap in a compound of a 4d or 5d metal that is really a metal, as many ruthenates and molybdates are.", "The remaining notes are on the crystal's structure and ground state.", "Without a U, the gap in r²SCAN of a compound with moments on an open d shell can be several times too narrow."]}, "run_times": {"this_property": ["HSE06 single point with band energies (20 atoms, 36 k-points, bands at 10 k-points, spin-polarised): 1.8 min on 16 vCPUs (Intel Xeon).", "r²SCAN single point with independent-particle optics (20 atoms, 140 k-points, 162 bands, k·p interpolation between the k-points, spin-polarised): 1.8 min on 16 vCPUs (Intel Xeon).", "r²SCAN single point with independent-particle optics (20 atoms, 140 k-points, 1 k-point for the optics, 36 empty bands, spin-polarised): 74 s on 16 vCPUs (Intel Xeon).", "Together these used 77 vCPU-minutes."]}}